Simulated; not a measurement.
{"formula": "BiSb2", "space_group": "Cm", "property": "optical response and colour of a metal", "method": {"name": "r²SCAN+rVV10", "program": "dft", "known_error": "In our tests on 21 metals, its reflectance near 633 nm missed the measured one by 4 percentage points in the median, but by 19 to 28 in copper, TiN and AuAl₂, and in an earlier test by 38 in VN."}, "notes": ["The spectrum is that of independent particles, without local fields or spin–orbit coupling. The free electrons' damping isn't calculated, but taken as 0.1 eV. The transitions between bands are smeared by 0.1 eV, and their lifetimes, which would smooth peaks and dips, are left out.", "A reflectance is a flat surface's at normal incidence, and the colour is that of its mirror reflection in daylight. They and ε are means over polarisations. The film is free-standing and has that mean ε, and the sunlight is AM1.5G. The sphere is far smaller than the wavelength, and a value for a range is a mean over photon energy.", "Local fields would change ε most for light polarised perpendicular to its layers."], "caution": "Some of these results are doubtful; see the notes after them.", "structure": {"cell": {"a": 8.156, "b": 4.403, "c": 10.844, "beta": 92.53}, "sites": [["Bi", "2a", 0, 0, 0], ["Bi", "2a", 0.3347, 0, 0.6608], ["Sb", "2a", 0.045, 0, 0.4813], ["Sb", "2a", 0.3762, 0, 0.1594], ["Sb", "2a", 0.6606, 0, 0.3296], ["Sb", "2a", 0.7119, 0, 0.82]], "relaxed_in": "r²SCAN+rVV10", "starting_structure": "a guess, made by putting other elements into another crystal's structure, and relaxing or resizing it with learned potentials"}, "values": {"unscreened_plasma_energy_of_free_electrons_eV": null, "polarisation_of_plasmon_and_onset": "none, as they are those of the mean ε", "lowest_plasmon_eV": null, "interband_onset_eV": null, "reflectance_percent": {"450 nm": 79, "550 nm": 77, "633 nm": 72, "650 nm": 71}, "permittivity_at_633_nm": {"ε1": -8.9, "ε2": 50}, "interband_ε2": {"0.5 eV": 102, "0.75 eV": 73, "1 eV": 66, "1.25 eV": 63, "1.5 eV": 56, "2 eV": 50, "3 eV": 11, "5 eV": 4.0}, "plasmonic_quality_−ε1/ε2_at_633_nm": 0.18, "colour_CIELAB": {"L*": 90, "a*": -2, "b*": -2, "C*": 3}, "sunlight_absorbed_by_an_opaque_piece_percent": 28, "daylight_through_a_10_nm_film_percent": 8, "width_of_hyperbolic_range_eV": 0.0, "absorption_of_a_small_sphere_in_water_um2_per_um3": {"400 to 700 nm": 6.8, "700 to 1350 nm": 2.1}, "mean_interband_ε2_from_800_to_2500_nm": 69}, "ground_state": {"method": "r²SCAN+rVV10", "program": "dft", "energy_above_hull_meV_per_atom": 8, "magnetic_order": "none"}, "notes_on_the_results": {"notes": ["In this method it is a semimetal, whose few free carriers depend on how the Fermi level is smeared. Their plasma energy comes out about 1.1 eV (1.2 at 34° from a, 1.1 along b and 1.0 at 36° from c), which is too rough to count as a value, and the plasmon gets none either.", "Up to 8 eV, the mean ε₂ of the transitions between bands has local peaks of 104 at 0.5 eV, 6.3 at 5.5 eV and 4.1 at 7.2 eV. It is already over 1 at 0.3 eV, the lowest energy that is looked at, so no onset is given.", "At 633 nm, by axis, ε is −22 + 44i along b, −19 + 46i at 15° from c and 14 + 61i at 13° from a. Depending on the polarisation, the reflectance runs from 67 to 74%, a contrast of 7 points.", "Between 0.5 and 5 eV, a small sphere of it in water absorbs with its most prominent peak at 4.71 eV, where its cross-section for each volume is 142 μm² per μm³ and ε is −3.5 + 3.3i for the polarisation that absorbs most. The sphere's plasmon needs ε₁ near −3.5 and a small ε₂.", "From 1.23 eV to 2.06 eV, ε₁ is negative for one polarisation and positive for another. But to count as hyperbolic it has to be larger in size than ε₂ in both, and no such range is 0.05 eV wide. Within that stretch it comes nearest at 1.82 eV, where ε is −19 + 48i along b and 20 + 53i at 13° from a.", "The remaining notes are on the crystal's structure and ground state.", "The ground state's bands, in r²SCAN+rVV10, touch or overlap only slightly, and that functional can close a real gap."]}, "run_times": {"this_property": ["r²SCAN+rVV10 single point with independent-particle optics (6 atoms, 320 k-points, 80-point k-mesh for the optics, 99 bands, k·p interpolation between the k-points): 2.2 min on 4 vCPUs (AMD EPYC)."]}}